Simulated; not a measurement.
{"formula": "La2Pd2SiP", "space_group": "P-6m2", "property": "electric field gradients and quadrupole couplings", "method": {"name": "r²SCAN", "program": "dft", "known_error": "In our tests on 74 crystals, 83 quadrupole couplings of various elements lay typically 10% from the measured ones, and within 25% four times in five, though small ones can be far off."}, "notes": ["The gradients are for atoms at rest. Vzz is the tensor's principal value of largest size. A coupling is the size of eQVzz/h, for the isotope's tabulated quadrupole moment Q (Stone, IAEA, INDC(NDS)-0833, 2021). A site's number counts its element's sites in the structure's order."], "caution": "Some of these results are doubtful; see the notes after them.", "structure": {"cell": {"a": 4.261, "c": 8.343}, "sites": [["La", "2g", 0, 0, 0.2449], ["Pd", "1c", "1/3", "2/3", 0], ["Pd", "1f", "2/3", "1/3", 0.5], ["Si", "1d", "1/3", "2/3", 0.5], ["P", "1e", "2/3", "1/3", 0]], "relaxed_in": "r²SCAN", "starting_structure": "a calculated one from the Open Quantum Materials Database"}, "values": {"sites": {"La": {"Vzz_1e21_V_per_m2": -4.45, "asymmetry": 0.0, "Vzz_axis": "along c", "isotope": "139La", "quadrupole_coupling_size_MHz": 22.2, "highest_NQR_line_MHz": 4.75}, "Pd1": {"Vzz_1e21_V_per_m2": null}, "Pd2": {"Vzz_1e21_V_per_m2": null}, "Si": {"Vzz_1e21_V_per_m2": -1.25, "asymmetry": 0.0}, "P": {"Vzz_1e21_V_per_m2": -4.2, "asymmetry": 0.0}}}, "ground_state": {"method": "r²SCAN", "program": "dft", "energy_above_hull_meV_per_atom": 35, "magnetic_order": "none"}, "notes_on_the_results": {"notes": ["In 10²¹ V/m², Vzz comes out as +17.4 (asymmetry 0.00) at Pd1 and +12.4 (asymmetry 0.00) at Pd2. That isn't given as a value, since it's what is left of large parts that cancel, on which our codes have disagreed.", "At Si and P, a coarser mesh of k-points may change the gradient by up to a quarter, or by 0.04 × 10²¹ V/m² where it is small."]}, "run_times": {"this_property": ["r²SCAN single point with electric field gradients, 2 runs (6 atoms): 23 s (1,800 k-points) and 35 s (3,610 k-points) on 4 vCPUs (AMD EPYC)."]}}